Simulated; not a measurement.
{"material": "amorphous Y₀.₈Ta₀.₂O₁.₇ on SiGe₃", "family": "amorphous insulators on silicon, germanium and other cubic channels", "design": {"channel": "SiGe3", "host": "Y", "guest": "Ta", "share": 0.2, "nitrogen": 0}, "what": "one cell of amorphous Y₀.₈Ta₀.₂O₁.₇", "formula": "Ta7Y29O61", "method": "Quenched from the melt with the learned potential PET-MAD, which also gave the vibrations, and relaxed with its cell in r²SCAN (our DFT code). The gap with vibrations is from one snapshot, so its difference from the gap at rest is noisy. A gap is at Γ. It passes over one filled level for every 20 anions, and up to as many empty ones that are spread over fewer than ten atoms. The optical permittivity is from r²SCAN in VASP.", "check_against_measurements": {"summary": "This method failed its check, against internal photoemission from one group on 12 channels and photoemission from seven groups on silicon. Between channels, a change in the insulator's conduction edge over the channel's valence edge was 0.68 eV off (root mean square), where 0.5 was allowed and predicting no change gives 0.70. A change of insulator was 0.69 eV off for electrons, against 0.64, and 0.87 for holes, against 0.92. Without silica, both were about twice as far off as predicting no change. Against internal photoemission, the conduction edges of insulators other than silica lay 0.5 eV too low on silicon, on average, and 0.5 eV too high on germanium. Barriers for holes were 0.7 eV too high on average, and Al₂O₃'s and HfO₂'s on silicon 0.9 to 2.3 eV too high. Nine of the alloy channels weren't compared, SiGe among them. The channel's gap, which the barrier for electrons subtracts, is unchecked, as are the density, the permittivity and the bonds.", "properties": {}}, "caveats": ["By our own rule, a cell is partly crystallised if its cations' strongest Bragg peak is over half a perfect crystal's. Glassy ones have 0.15 to 0.4 of it, and some lie between.", "The hybrid's gaps of these glasses can miss those of real films by about 2 eV either way. Silica's is 9.9 eV against a measured 8.9 (Afanas'ev and Stesmans, 2000)."], "quench_ps": 14.1, "partly_crystallised": false, "density_g_cm3": 5.969, "optical_permittivity_zz": 4.012, "gap_ev": {"r2scan": 4.255, "hse06": 5.335, "dielectric_dependent_pbe0": 6.094, "dielectric_dependent_pbe0_with_vibrations": 5.781}, "cations": {"Ta": {"anions_around": 6.0, "median_bond_angstrom": 1.987}, "Y": {"anions_around": 6.69, "median_bond_angstrom": 2.319}}, "largest_force_left_ev_angstrom": 0.056, "structure_from_learned_potential": {"lattice_angstrom": [[11.025, 0.0, 0.0], [0.0, 11.025, 0.0], [0.0, 0.0, 11.025]], "sites_fractional": [["O", 0.3879, 0.4247, 0.2074], ["Y", 0.2208, 0.207, 0.7462], ["O", 0.7194, 0.8371, 0.5944], ["O", 0.5216, 0.0741, 0.3368], ["Y", 0.8976, 0.6618, 0.3618], ["O", 0.7512, 0.1122, 0.5836], ["O", 0.8339, 0.0151, 0.7945], ["Y", 0.412, 0.7048, 0.0417], ["O", 0.5529, 0.3114, 0.3788], ["O", 0.5888, 0.6672, 0.1336], ["O", 0.4598, 0.5536, 0.4547], ["O", 0.449, 0.8295, 0.8865], ["O", 0.4673, 0.893, 0.6368], ["O", 0.288, 0.3079, 0.4013], ["Ta", 0.7621, 0.0389, 0.9651], ["Y", 0.763, 0.428, 0.5381], ["O", 0.7101, 0.8774, 0.9977], ["O", 0.2826, 0.6717, 0.6472], ["Y", 0.6052, 0.9207, 0.2226], ["Y", 0.1137, 0.8615, 0.5929], ["O", 0.2788, 0.0704, 0.3289], ["O", 0.0429, 0.2481, 0.5962], ["Y", 0.1196, 0.1386, 0.4318], ["Y", 0.1109, 0.8825, 0.9102], ["Y", 0.0938, 0.6484, 0.1047], ["O", 0.1767, 0.5331, 0.368], ["O", 0.7852, 0.2736, 0.4035], ["O", 0.4682, 0.2224, 0.0633], ["O", 0.4237, 0.9255, 0.1186], ["O", 0.0693, 0.3124, 0.3239], ["O", 0.9926, 0.0144, 0.3168], ["O", 0.9919, 0.0258, 0.5851], ["Y", 0.4278, 0.3708, 0.5373], ["Ta", 0.2114, 0.3978, 0.2588], ["O", 0.6748, 0.0916, 0.1062], ["Y", 0.2559, 0.902, 0.2343], ["Y", 0.6064, 0.198, 0.7371], ["O", 0.0409, 0.5497, 0.6811], ["O", 0.2111, 0.7085, 0.942], ["Y", 0.0854, 0.1652, 0.0363], ["Y", 0.3132, 0.6745, 0.4017], ["O", 0.7305, 0.0283, 0.3534], ["O", 0.261, 0.4002, 0.6493], ["O", 0.2452, 0.8526, 0.4448], ["O", 0.8298, 0.3034, 0.698], ["Y", 0.8895, 0.3784, 0.2511], ["Y", 0.6087, 0.532, 0.805], ["O", 0.719, 0.4511, 0.9439], ["O", 0.9157, 0.0326, 0.0498], ["O", 0.0604, 0.7833, 0.2539], ["Y", 0.8426, 0.941, 0.4855], ["Y", 0.5664, 0.5148, 0.278], ["Y", 0.0945, 0.4283, 0.5278], ["O", 0.9637, 0.7916, 0.0342], ["O", 0.9988, 0.7939, 0.7595], ["Y", 0.3389, 0.3635, 0.0006], ["O", 0.4164, 0.2203, 0.8167], ["Ta", 0.377, 0.7903, 0.7334], ["Y", 0.8968, 0.3645, 0.8945], ["O", 0.5894, 0.3948, 0.6616], ["Y", 0.6558, 0.29, 0.0595], ["O", 0.1241, 0.9639, 0.1032], ["Y", 0.7813, 0.6794, 0.0549], ["Ta", 0.9145, 0.6448, 0.7661], ["O", 0.2418, 0.0845, 0.582], ["Y", 0.3949, 0.0021, 0.485], ["Ta", 0.9615, 0.9077, 0.184], ["O", 0.7065, 0.5946, 0.4093], ["Ta", 0.9119, 0.1499, 0.689], ["Y", 0.2095, 0.5345, 0.7962], ["Y", 0.4074, 0.21, 0.2579], ["O", 0.0058, 0.1831, 0.8307], ["O", 0.4925, 0.8179, 0.3762], ["O", 0.2316, 0.2478, 0.1476], ["O", 0.1729, 0.472, 0.1095], ["Y", 0.5902, 0.7162, 0.5157], ["O", 0.7448, 0.2103, 0.9041], ["O", 0.761, 0.6957, 0.8543], ["Y", 0.6573, 0.8549, 0.7796], ["O", 0.2932, 0.7037, 0.2015], ["O", 0.9255, 0.4821, 0.4381], ["O", 0.9147, 0.5734, 0.1805], ["O", 0.7897, 0.5667, 0.6731], ["Ta", 0.654, 0.1636, 0.431], ["O", 0.9649, 0.563, 0.9074], ["O", 0.2375, 0.8889, 0.7524], ["O", 0.1785, 0.3562, 0.8861], ["O", 0.5335, 0.6875, 0.7106], ["O", 0.4161, 0.5313, 0.9127], ["O", 0.7025, 0.4079, 0.1996], ["O", 0.8121, 0.8247, 0.2382], ["Y", 0.4211, 0.0506, 0.9512], ["O", 0.5202, 0.1619, 0.5582], ["O", 0.2214, 0.0758, 0.9115], ["O", 0.9633, 0.7824, 0.4975], ["O", 0.5963, 0.033, 0.8531], ["O", 0.9312, 0.2951, 0.0729]]}, "structure_after_r2scan": {"lattice_angstrom": [[10.903, -0.347, 0.176], [-0.347, 11.296, 0.076], [0.176, 0.076, 10.902]], "sites_fractional": [["O", 0.3836, 0.4307, 0.1952], ["Y", 0.2174, 0.2076, 0.7446], ["O", 0.7189, 0.836, 0.5863], ["O", 0.5204, 0.0804, 0.3377], ["Y", 0.8961, 0.6735, 0.3704], ["O", 0.7565, 0.1149, 0.5827], ["O", 0.8428, 0.0003, 0.788], ["Y", 0.4113, 0.702, 0.0438], ["O", 0.5502, 0.3137, 0.3746], ["O", 0.5848, 0.6563, 0.1262], ["O", 0.4578, 0.5538, 0.4465], ["O", 0.4509, 0.8257, 0.8841], ["O", 0.4704, 0.8859, 0.6287], ["O", 0.2848, 0.2961, 0.4007], ["Ta", 0.7734, 0.0317, 0.9577], ["Y", 0.7594, 0.4357, 0.5318], ["O", 0.7087, 0.8745, 0.9898], ["O", 0.2817, 0.6623, 0.6512], ["Y", 0.6057, 0.9293, 0.2259], ["Y", 0.111, 0.8796, 0.5956], ["O", 0.2785, 0.0647, 0.3314], ["O", 0.0511, 0.2435, 0.5978], ["Y", 0.1234, 0.1448, 0.4296], ["Y", 0.1153, 0.8861, 0.9125], ["Y", 0.0889, 0.6522, 0.1084], ["O", 0.1959, 0.5167, 0.3897], ["O", 0.7836, 0.2859, 0.3979], ["O", 0.4817, 0.2112, 0.0666], ["O", 0.4264, 0.9212, 0.1168], ["O", 0.0621, 0.3096, 0.3354], ["O", 0.9947, 0.0189, 0.315], ["O", 0.9892, 0.0331, 0.5841], ["Y", 0.424, 0.3762, 0.5314], ["Ta", 0.2104, 0.3963, 0.2638], ["O", 0.6855, 0.0819, 0.1009], ["Y", 0.2581, 0.8976, 0.2405], ["Y", 0.6115, 0.2211, 0.7491], ["O", 0.0282, 0.5188, 0.7256], ["O", 0.2118, 0.7001, 0.9405], ["Y", 0.0832, 0.1827, 0.0272], ["Y", 0.3152, 0.6753, 0.4062], ["O", 0.7294, 0.0393, 0.3548], ["O", 0.2594, 0.397, 0.6551], ["O", 0.2493, 0.849, 0.452], ["O", 0.8372, 0.3084, 0.682], ["Y", 0.9055, 0.4006, 0.2391], ["Y", 0.6042, 0.5354, 0.801], ["O", 0.6848, 0.396, 0.9015], ["O", 0.9269, 0.0294, 0.043], ["O", 0.0583, 0.7886, 0.2569], ["Y", 0.8432, 0.9495, 0.4784], ["Y", 0.571, 0.5091, 0.2694], ["Y", 0.0828, 0.4271, 0.5425], ["O", 0.9676, 0.7966, 0.0349], ["O", 0.0066, 0.7825, 0.7617], ["Y", 0.3652, 0.3478, 0.9902], ["O", 0.4178, 0.2279, 0.8247], ["Ta", 0.3748, 0.7852, 0.7329], ["Y", 0.899, 0.3679, 0.8727], ["O", 0.5842, 0.4046, 0.6517], ["Y", 0.6838, 0.2747, 0.0618], ["O", 0.1364, 0.9625, 0.1052], ["Y", 0.7819, 0.6925, 0.0601], ["Ta", 0.9084, 0.6407, 0.7799], ["O", 0.2382, 0.0797, 0.5873], ["Y", 0.3935, 0.0054, 0.4929], ["Ta", 0.9702, 0.9127, 0.1837], ["O", 0.7056, 0.5928, 0.4094], ["Ta", 0.9079, 0.1505, 0.6869], ["Y", 0.2221, 0.526, 0.8057], ["Y", 0.4057, 0.2104, 0.2586], ["O", 0.007, 0.1922, 0.8272], ["O", 0.494, 0.8143, 0.3698], ["O", 0.2314, 0.2551, 0.1466], ["O", 0.1107, 0.4669, 0.1502], ["Y", 0.5879, 0.7144, 0.51], ["O", 0.7678, 0.1933, 0.8868], ["O", 0.7497, 0.6914, 0.8551], ["Y", 0.6552, 0.858, 0.7745], ["O", 0.2826, 0.6999, 0.2032], ["O", 0.9337, 0.4979, 0.4394], ["O", 0.9032, 0.5942, 0.1889], ["O", 0.7935, 0.5678, 0.6727], ["Ta", 0.6552, 0.1688, 0.4326], ["O", 0.9236, 0.5658, 0.9347], ["O", 0.2437, 0.8859, 0.7514], ["O", 0.1856, 0.3483, 0.9049], ["O", 0.5302, 0.6873, 0.7075], ["O", 0.4105, 0.5303, 0.9095], ["O", 0.7121, 0.416, 0.1836], ["O", 0.81, 0.8345, 0.2405], ["Y", 0.4237, 0.0462, 0.9504], ["O", 0.5265, 0.1654, 0.566], ["O", 0.2158, 0.0772, 0.9064], ["O", 0.9632, 0.7995, 0.4984], ["O", 0.597, 0.0364, 0.8472], ["O", 0.9134, 0.2978, 0.0628]]}, "run_times": ["r²SCAN and HSE06 on the channel's crystal in our DFT code (8 atoms): 227 s on 16 vCPUs (AMD EPYC).", "melt, quench and vibrations of the glass with PET-MAD, 6 runs (97 atoms): 1,615 to 3,636 s each on 4 vCPUs (AMD EPYC).", "r²SCAN relaxation of the glass in our DFT code, 6 runs (97 atoms): 122 to 611 s each on 16 vCPUs (AMD EPYC, Intel Xeon).", "levels of the glass in our DFT code, once with HSE06 and twice with dielectric-dependent PBE0, 6 runs (97 atoms): 213 to 469 s each on 16 vCPUs (AMD EPYC, Intel Xeon).", "melt and quench of the insulator on the channel with PET-MAD, 10 runs (223 atoms): 535 to 1,712 s each on 16 vCPUs (AMD EPYC, Intel Xeon).", "r²SCAN relaxation of the stack in our DFT code, 10 runs (223 atoms): 202 to 506 s each on 16 vCPUs (AMD EPYC, Intel Xeon)."]}